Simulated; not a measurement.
{"formula": "C14H12CuN2O10", "space_group": "P-1", "property": "electric field gradients and quadrupole couplings", "method": {"name": "r²SCAN+rVV10", "program": "dft", "known_error": "In our tests on 74 crystals, none a known magnet or with a U, 83 quadrupole couplings lay typically 10% from the measured ones, but small ones can be far off, and in four salts with nearly degenerate d orbitals Fe's Mössbauer splittings were mostly 1.6 to 3 times too large."}, "notes": ["The gradients are for atoms at rest. Vzz is the tensor's principal value of largest size. A coupling is the size of eQVzz/h, for the isotope's tabulated quadrupole moment Q (Stone, IAEA, INDC(NDS)-0833, 2021). A site's number counts its element's sites in the structure's order.", "The gradients are those of the magnetic state, whose order, uneven filling of the orbitals or slight distortion can give a site a gradient or an asymmetry that the structure's symmetry forbids. Where it makes a site's atoms differ, the largest is given. An NQR line leaves out the hyperfine field of that order, which would split it.", "Our tests had no ²H, and no ¹⁴N in a molecule. Where water or a CH₃, NH₃ or NH₄ group turns, a measured coupling is an average, and can be far smaller.", "The remaining notes are on the crystal's structure and ground state.", "r²SCAN binds monovalent Cu in oxides too weakly against divalent Cu and the metal, by about 0.1 eV for each Cu atom in our test against measurement. So it makes Cu₂O unstable against CuO and Cu, though the real one is stable.", "Without a U, the gap in r²SCAN+rVV10 of a compound with moments on an open d shell can be several times too narrow.", "r²SCAN+rVV10 can choose the wrong magnetic order, or give one to a crystal that really has none."], "caution": "Some of these results are doubtful; see the notes after them.", "values": {"sites": {"N1": {"Vzz_1e21_V_per_m2": -6.06, "asymmetry": 0.17, "isotope": "14N", "quadrupole_coupling_size_MHz": 3.0, "highest_NQR_line_MHz": 2.37}, "N2": {"Vzz_1e21_V_per_m2": -6.26, "asymmetry": 0.23, "isotope": "14N", "quadrupole_coupling_size_MHz": 3.09, "highest_NQR_line_MHz": 2.5}, "H1": {"Vzz_1e21_V_per_m2": 2.8, "asymmetry": 0.07, "isotope": "2H", "quadrupole_coupling_size_MHz": 0.193, "highest_NQR_line_MHz": 0.148}, "H2": {"Vzz_1e21_V_per_m2": 2.75, "asymmetry": 0.03, "isotope": "2H", "quadrupole_coupling_size_MHz": 0.19, "highest_NQR_line_MHz": 0.144}, "H3": {"Vzz_1e21_V_per_m2": 2.78, "asymmetry": 0.05, "isotope": "2H", "quadrupole_coupling_size_MHz": 0.192, "highest_NQR_line_MHz": 0.146}, "H4": {"Vzz_1e21_V_per_m2": 1.87, "asymmetry": 0.18, "isotope": "2H", "quadrupole_coupling_size_MHz": 0.129, "highest_NQR_line_MHz": 0.103}, "H5": {"Vzz_1e21_V_per_m2": 3.49, "asymmetry": 0.11, "isotope": "2H", "quadrupole_coupling_size_MHz": 0.242, "highest_NQR_line_MHz": 0.188}, "H6": {"Vzz_1e21_V_per_m2": 2.9, "asymmetry": 0.13, "isotope": "2H", "quadrupole_coupling_size_MHz": 0.2, "highest_NQR_line_MHz": 0.157}, "H7": {"Vzz_1e21_V_per_m2": 2.75, "asymmetry": 0.06, "isotope": "2H", "quadrupole_coupling_size_MHz": 0.19, "highest_NQR_line_MHz": 0.146}, "H8": {"Vzz_1e21_V_per_m2": 2.93, "asymmetry": 0.13, "isotope": "2H", "quadrupole_coupling_size_MHz": 0.203, "highest_NQR_line_MHz": 0.159}, "H9": {"Vzz_1e21_V_per_m2": 2.75, "asymmetry": 0.03, "isotope": "2H", "quadrupole_coupling_size_MHz": 0.19, "highest_NQR_line_MHz": 0.144}, "H10": {"Vzz_1e21_V_per_m2": 2.86, "asymmetry": 0.04, "isotope": "2H", "quadrupole_coupling_size_MHz": 0.198, "highest_NQR_line_MHz": 0.151}, "H11": {"Vzz_1e21_V_per_m2": 3.6, "asymmetry": 0.1, "isotope": "2H", "quadrupole_coupling_size_MHz": 0.249, "highest_NQR_line_MHz": 0.193}, "H12": {"Vzz_1e21_V_per_m2": 1.96, "asymmetry": 0.16, "isotope": "2H", "quadrupole_coupling_size_MHz": 0.135, "highest_NQR_line_MHz": 0.107}, "Cu": {"Vzz_1e21_V_per_m2": -11.0, "asymmetry": 0.34, "Vzz_axis": "at 86° to its shortest bond (to O)", "isotope": "63Cu", "quadrupole_coupling_size_MHz": 58.3, "highest_NQR_line_MHz": 29.7}, "C1": {"Vzz_1e21_V_per_m2": 3.26, "asymmetry": 0.87}, "C2": {"Vzz_1e21_V_per_m2": 3.32, "asymmetry": 0.3}, "C3": {"Vzz_1e21_V_per_m2": 3.52, "asymmetry": 0.18}, "C4": {"Vzz_1e21_V_per_m2": 3.31, "asymmetry": 0.12}, "C5": {"Vzz_1e21_V_per_m2": 3.33, "asymmetry": 0.75}, "C6": {"Vzz_1e21_V_per_m2": 2.28, "asymmetry": 0.99}, "C7": {"Vzz_1e21_V_per_m2": 3.47, "asymmetry": 0.28}, "C8": {"Vzz_1e21_V_per_m2": 3.48, "asymmetry": 0.28}, "C9": {"Vzz_1e21_V_per_m2": -2.26, "asymmetry": 0.99}, "C10": {"Vzz_1e21_V_per_m2": 3.22, "asymmetry": 0.9}, "C11": {"Vzz_1e21_V_per_m2": 3.66, "asymmetry": 0.18}, "C12": {"Vzz_1e21_V_per_m2": 3.54, "asymmetry": 0.11}, "C13": {"Vzz_1e21_V_per_m2": 3.23, "asymmetry": 0.34}, "C14": {"Vzz_1e21_V_per_m2": 3.29, "asymmetry": 0.78}, "O1": {"Vzz_1e21_V_per_m2": 11.8, "asymmetry": 0.18, "isotope": "17O", "quadrupole_coupling_size_MHz": 7.34, "highest_NQR_line_MHz": 2.19}, "O2": {"Vzz_1e21_V_per_m2": -11.1, "asymmetry": 0.92, "isotope": "17O", "quadrupole_coupling_size_MHz": 6.87, "highest_NQR_line_MHz": 1.84}, "O3": {"Vzz_1e21_V_per_m2": -15.0, "asymmetry": 0.02, "isotope": "17O", "quadrupole_coupling_size_MHz": 9.27, "highest_NQR_line_MHz": 2.78}, "O4": {"Vzz_1e21_V_per_m2": 9.72, "asymmetry": 0.9, "isotope": "17O", "quadrupole_coupling_size_MHz": 6.02, "highest_NQR_line_MHz": 1.62}, "O5": {"Vzz_1e21_V_per_m2": -12.2, "asymmetry": 0.57, "isotope": "17O", "quadrupole_coupling_size_MHz": 7.54, "highest_NQR_line_MHz": 2.14}, "O6": {"Vzz_1e21_V_per_m2": 9.72, "asymmetry": 0.95, "isotope": "17O", "quadrupole_coupling_size_MHz": 6.02, "highest_NQR_line_MHz": 1.6}, "O7": {"Vzz_1e21_V_per_m2": -11.9, "asymmetry": 0.64, "isotope": "17O", "quadrupole_coupling_size_MHz": 7.37, "highest_NQR_line_MHz": 2.07}, "O8": {"Vzz_1e21_V_per_m2": -15.1, "asymmetry": 0.03, "isotope": "17O", "quadrupole_coupling_size_MHz": 9.36, "highest_NQR_line_MHz": 2.81}, "O9": {"Vzz_1e21_V_per_m2": -11.6, "asymmetry": 0.89, "isotope": "17O", "quadrupole_coupling_size_MHz": 7.21, "highest_NQR_line_MHz": 1.94}, "O10": {"Vzz_1e21_V_per_m2": 12.1, "asymmetry": 0.13, "isotope": "17O", "quadrupole_coupling_size_MHz": 7.48, "highest_NQR_line_MHz": 2.24}}}, "structure": {"cell": {"a": 6.859, "b": 10.074, "c": 11.205, "alpha": 72.99, "beta": 82.48, "gamma": 84.43}, "sites": [["N", "2i", 0.0922, 0.3379, 0.2537], ["N", "2i", 0.3134, 0.6866, 0.241], ["H", "2i", 0.0168, 0.2625, 0.444], ["H", "2i", 0.0447, 0.1873, 0.0282], ["H", "2i", 0.1246, 0.9513, 0.5741], ["H", "2i", 0.1295, 0.2226, 0.705], ["H", "2i", 0.1628, 0.3561, 0.815], ["H", "2i", 0.1953, 0.4308, 0.6701], ["H", "2i", 0.3165, 0.784, 0.051], ["H", "2i", 0.373, 0.5425, 0.8295], ["H", "2i", 0.4067, 0.8223, 0.4677], ["H", "2i", 0.3876, 1.0141, 0.0725], ["H", "2i", 0.4104, 0.6174, 0.6843], ["H", "2i", 0.4694, 0.7486, 0.7934], ["Cu", "2i", 0.2146, 0.5081, 0.248], ["C", "2i", 0.0132, 0.2436, 0.3541], ["C", "2i", 0.0498, 0.8964, 0.7746], ["C", "2i", 0.0306, 0.2033, 0.1206], ["C", "2i", 0.0612, 0.8752, 0.6565], ["C", "2i", 0.1104, 0.0286, 0.7905], ["C", "2i", 0.1011, 0.3189, 0.1391], ["C", "2i", 0.2022, 0.4305, 0.0365], ["C", "2i", 0.2876, 0.5668, 0.4596], ["C", "2i", 0.3355, 0.6958, 0.3558], ["C", "2i", 0.3359, 0.7972, 0.1412], ["C", "2i", 0.3848, 0.8173, 0.3751], ["C", "2i", 0.379, 0.924, 0.1536], ["C", "2i", 0.4042, 0.9342, 0.2716], ["C", "2i", 0.4432, 0.0697, 0.2909], ["O", "2i", 0.1108, 0.1312, 0.6855], ["O", "2i", 0.1189, 0.3592, 0.7345], ["O", "2i", 0.1496, 0.0383, 0.8902], ["O", "2i", 0.22, 0.4702, 0.4285], ["O", "2i", 0.2425, 0.4156, 0.9293], ["O", "2i", 0.2427, 0.5361, 0.0668], ["O", "2i", 0.3098, 0.5614, 0.5697], ["O", "2i", 0.4128, 0.091, 0.3932], ["O", "2i", 0.454, 0.6114, 0.7654], ["O", "2i", 0.4895, 0.8387, 0.8137]], "relaxed_in": "r²SCAN+rVV10", "starting_structure": "a measured one from the Crystallography Open Database"}, "ground_state": {"method": "r²SCAN+rVV10", "program": "dft", "energy_above_hull_meV_per_atom": 161, "magnetic_order": "ferromagnetic", "kind_of_order_is_decided_in_this_method": false}, "notes_on_the_results": {"notes": ["By Löwdin's projections, Cu's d orbitals hold 9.29 electrons, and dxy + dx²−y² − (dxz + dyz)/2 − dz² is −0.59, with z along the axis of Vzz. These counts move charge from anions to cations, so they compare only between sites with like neighbours, and to about 0.03 electron. A positive imbalance makes Vzz more positive, but uneven p orbitals, which aren't counted, often outweigh it.", "Where the asymmetry is near 1, Vzz's sign and axis say little.", "The remaining notes are on the crystal's structure and ground state.", "Its volume ends 7% smaller than in the measured structure from which it began. The calculation leaves out thermal and zero-point expansion.", "The magnetic order is undecided, since the lowest states are too close to rank with confidence."]}, "run_times": {"this_property": ["r²SCAN+rVV10 single point with electric field gradients (78 atoms, 60 k-points, spin-polarised): 2.8 min on 16 vCPUs (Intel Xeon).", "r²SCAN+rVV10 single point (78 atoms, 60 k-points, spin-polarised): 4.5 min on 16 vCPUs (Intel Xeon).", "Together these used 1.9 vCPU-hours."]}}